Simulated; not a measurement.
{"formula": "InN", "space_group": "P6_3mc", "property": "a dopant's or impurity's charge states, levels and formation energy", "of": {"defect": "interstitial Pt"}, "series": ["Guests between the atoms in InN (P6_3mc)", "Pt between the atoms in different crystals"], "results": {"r²SCAN": {"method": {"name": "r²SCAN supercell at one k-point, searched from several starting structures in PBEsol, corrected for its size, and set against HSE06's band edges, with the energies of the states that are stable or nearly so from a larger supercell of 140 atoms at four k-points", "program": "VASP 6.6.1 for the supercells and the alignment of the band edges, and our DFT code for the host's permittivities, gap in HSE06 and competing phases, with our own scripts for the search, the relaxations and the size correction", "known_error": "As it's run here, against 10 measured levels of interstitials (all in Si or Ge), this method was 0.08 eV off on average, or 7% of the gap (18% at worst), where guessing mid-gap is 27% off. Any that it didn't find in the gap (2) count as at its edge. That passed our mark. As it's run here, against 33 measured levels of 4d and 5d metals on a site (21 in Si or Ge), this method was 0.18 eV off on average, or 14% of the gap (35% at worst), and mostly too high, where guessing mid-gap is 26% off. Any that it didn't find in the gap (5) count as at its edge. That passed our mark. For impurities of all sorts it missed our pass mark in Ge, since it lacked over a fifth of the levels and it often mistook the change from one guest to another: 29 levels were 24% of the gap off on average, and mostly too high. The tests of the method as it's run here weren't blind: the calculation, and our rules for which values count, were refined after results on those cases had been seen, though nothing was fitted to them. Formation energies were checked only for 8 interstitial 3d metals in Si, and were 0.43 eV (16%) from measured ones on average, and mostly too low.", "formation_energies": "They are VASP's, all lowered by 0.13 eV, which is our DFT code's difference from it on single points at a charge of +2, each with its own elements. That is because VASP's PAW files here are lighter."}, "values": {"host_band_gap_in_HSE06_eV": 0.68, "stable_charges": [2, 1, 0], "further_charges_may_be_stable": true, "transition_levels": [{"charges": "+2/+1", "above_valence_band_eV": 0.38, "below_conduction_band_eV": 0.3}, {"charges": "+1/0", "above_valence_band_eV": null, "below_conduction_band_eV": null}], "formation_energy_with_fermi_level_at_valence_band_top_eV": {"+4": 4.72, "+3": 4.6, "+2": 4.3, "+1": 4.67, "0": null}, "formation_energy_with_fermi_level_in_mid_gap_eV": 4.97, "growth_for_these_energies": {"chemical_potentials_from_elements_at_0_K_eV": {"Pt": -1.88}, "in_equilibrium_with": ["elemental In", "solid PtIn₄ from our own calculations"]}, "unpaired_electrons": {"+2": 0, "+1": 1}, "capture_of_a_carrier": {"check_of_the_relaxation_energy": {"method": "r²SCAN in VASP, on its own structures, corrected for each cell's size", "in_the_first_supercell_at_one_k_point_eV": 0.4, "in_140_atoms_with_four_k_points_eV": 0.41, "doubt": "With the atoms held in the first supercell, that method's carrier may be mixed with its band, so that value isn't settled."}, "charge_before": 1, "captures": "hole", "zero_phonon_line_eV": 0.38, "relaxation_energy_eV": null, "mean_phonon_energy_meV": null, "huang_rhys_factor": null, "classical_barrier_to_nonradiative_capture_eV": null, "emission_peak_if_radiative_eV": null, "emission_width_at_300_K_eV": null}}, "bader_charges": {"method": "Bader's partition of r²SCAN's density in our DFT code, on VASP's structures and spins, in units of e. They are usually much smaller than formal charges.", "by_the_cell's_charge": {"+2": {"guest": 0.15, "nearest_neighbours": [{"element": "N", "count": 3, "mean_charge": -1.32, "in_the_perfect_crystal": -1.55}]}, "+1": {"guest": -0.13, "nearest_neighbours": [{"element": "N", "count": 2, "mean_charge": -1.32, "in_the_perfect_crystal": -1.55}]}}}, "second_code": {"method": "Our DFT code repeated the stable states in r²SCAN as single points on VASP's structures and spins, with its own PAW files and its own energies of the elements. It then searched each for a lower electronic state, with the spin free and the atoms held. The structures, the band edges, any change in a larger supercell and any hydrogen-like estimate are taken from the first calculation, so those aren't checked.", "levels_above_valence_band": {"(+2/+1)": {"VASP_eV": 0.38, "dft_eV": 0.4, "difference_as_percent_of_the_gap": 2.9}}, "formation_energy_from_the_elements_in_mid_gap": {"VASP_eV": 3.23, "dft_eV": 3.1, "difference_as_percent": -4.0}, "search_by_charge": {"+2": "It found no state more than 0.05 eV lower.", "+1": "It found no state more than 0.05 eV lower."}}}, "HSE06": {"method": {"name": "HSE06 supercell at one k-point, with the atoms relaxed from where r²SCAN left them after a search in PBEsol, and corrected for its size, with r²SCAN's changes of energy in a larger supercell of 140 atoms at four k-points", "program": "Our DFT code, after the semilocal runs in VASP 6.6.1, with our own scripts for the search, the relaxations and the size correction", "known_error": "As it's run here, against 9 measured levels of interstitials (all in Si or Ge), this method was 0.13 eV off on average, or 12% of the gap (28% at worst), where guessing mid-gap is 26% off. Any that it didn't find in the gap (2) count as at its edge. That missed our pass mark, since it lacked over a fifth of the levels. It gave no value for 1 more. As it's run here, against 33 measured levels of 4d and 5d metals on a site (21 in Si or Ge), this method was 0.12 eV off on average, or 10% of the gap (32% at worst), and mostly too high, where guessing mid-gap is 26% off. Any that it didn't find in the gap (6) count as at its edge. That passed our mark. For impurities of all sorts it missed our pass mark in Ge, since it lacked over a fifth of the levels and it often mistook the change from one guest to another: 30 levels were 24% of the gap off on average, and mostly too high. The tests of the method as it's run here weren't blind: the calculation, and our rules for which values count, were refined after results on those cases had been seen, though nothing was fitted to them."}, "values": {"host_band_gap_eV": 0.68, "stable_charges": [2, 1, 0], "further_charges_may_be_stable": true, "transition_levels": [{"charges": "+2/+1", "above_valence_band_eV": 0.31, "below_conduction_band_eV": 0.37}, {"charges": "+1/0", "above_valence_band_eV": null, "below_conduction_band_eV": null}], "capture_of_a_carrier": {"charge_before": 2, "captures": "electron", "zero_phonon_line_eV": 0.37, "relaxation_energy_eV": 0.85, "mean_phonon_energy_meV": 54, "huang_rhys_factor": null, "classical_barrier_to_nonradiative_capture_eV": 0.07, "emission_peak_if_radiative_eV": null, "emission_width_at_300_K_eV": null}}}, "DD-RSH-CAM": {"method": {"name": "DD-RSH-CAM supercell at one k-point, with the atoms relaxed from where r²SCAN left them after a search in PBEsol, and corrected for its size, with r²SCAN's changes of energy in a larger supercell of 140 atoms at four k-points", "program": "Our DFT code, after the semilocal runs in VASP 6.6.1, with our own scripts for the search, the relaxations and the size correction", "known_error": "As it's run here, against 9 measured levels of interstitials (all in Si or Ge), this method was 0.23 eV off on average, or 20% of the gap (54% at worst), and mostly too high, where guessing mid-gap is 26% off. Any that it didn't find in the gap (2) count as at its edge. That missed our pass mark, since it lacked over a fifth of the levels. It gave no value for 1 more. As it's run here, against 31 measured levels of 4d and 5d metals on a site (21 in Si or Ge), this method was 0.17 eV off on average, or 13% of the gap (32% at worst), and mostly too high, where guessing mid-gap is 25% off. Any that it didn't find in the gap (6) count as at its edge. That passed our mark. It gave no value for 2 more. For impurities of all sorts it missed our pass mark in Ge, since it lacked over a fifth of the levels and it often mistook the change from one guest to another: 30 levels were 23% of the gap off on average, and mostly too high. The tests of the method as it's run here weren't blind: the calculation, and our rules for which values count, were refined after results on those cases had been seen, though nothing was fitted to them."}, "values": {"host_band_gap_eV": 0.68, "stable_charges": [2, 1, 0], "further_charges_may_be_stable": true, "transition_levels": [{"charges": "+2/+1", "above_valence_band_eV": 0.34, "below_conduction_band_eV": 0.34}, {"charges": "+1/0", "above_valence_band_eV": null, "below_conduction_band_eV": null}], "capture_of_a_carrier": {"charge_before": 2, "captures": "electron", "zero_phonon_line_eV": 0.34, "relaxation_energy_eV": 0.88, "mean_phonon_energy_meV": 53, "huang_rhys_factor": null, "classical_barrier_to_nonradiative_capture_eV": 0.08, "emission_peak_if_radiative_eV": null, "emission_width_at_300_K_eV": null}}}}, "agreement": "The functionals r²SCAN, HSE06 and DD-RSH-CAM agree that this defect can turn positive (a donor level), and that it is stable at a charge of +2, +1 and 0. A level counts here however deep it is, and needn't dope the crystal. Further charges may be stable in each. The one level that can be compared is (+2/+1): r²SCAN, HSE06 and DD-RSH-CAM put it 56%, 46% and 50% of the way up their gaps, and differ by 10% of the gap. Levels that aren't settled in r²SCAN, HSE06 and DD-RSH-CAM are left out of this comparison, and may differ more. These results aren't independent: the hybrids start from r²SCAN's structures and spins, or from each other's, and try no other charge, and r²SCAN takes HSE06's band edges.", "formation_energy_from_the_elements_in_mid_gap": {"about": "The guest comes from its element at 0 K, and any atom that it replaces returns to its own, so no compound limits their chemical potentials. The Fermi level is in the middle of HSE06's gap, and each method has its own lowest charge there. The elements have r²SCAN's structures and magnetic orders in each method, but for weak moments and moves worth under 0.05 eV, and any change that r²SCAN found in a larger supercell is added in each. Unless it's noted otherwise, the r²SCAN and rev-vdW-DF2 values are VASP's, shifted by our DFT code's difference from it on single points in r²SCAN. The HSE06 value comes from the same code and supercells as its levels, with no dispersion forces. The rev-vdW-DF2 value comes from single points in VASP on r²SCAN's structures and spins, at each charge within 0.5 eV of the lowest in r²SCAN. HSE06's and rev-vdW-DF2's formation energies haven't been checked against measurements.", "r²SCAN": {"program": "VASP, shifted towards our DFT code", "charge": 2, "energy_eV": 3.1}, "HSE06": {"no_value": "It isn't settled in this method."}, "rev-vdW-DF2": {"program": "VASP, shifted towards our DFT code", "charge": 2, "energy_eV": 3.18}, "agreement": {"on_the_sign": "they agree", "spread_eV": 0.08, "spread_as_percent_of_the_mean_size": 3}}, "explaining_quantities": {"about": "These are for the first supercell, and the charges that came out stable, except those whose energy is only an estimate. Each functional relaxes from the last one's structure, and stops once it's predicted to gain under 8 meV more (16 in r²SCAN, after its first step), so distances may be a few hundredths of an Å off its own minimum, or still the last one's. One k-point can split bonds that should be equal, by as much as 6% for a soft centre in a narrow gap, and so a splitting of that size doesn't show a real distortion. A guest's move off its site may be false too. Orbitals are Kohn–Sham ones at the supercell's one k-point, which misses the band edges, and count from that functional's own valence-band top with no correction for the cell's charge, so they aren't transition levels. The nearest atoms needn't all be bonded.", "host_band_edges_on_r²SCAN's_structure_with_the_mean_potentials_aligned": {"r²SCAN": {"valence_band_top_eV": 0.0, "conduction_band_bottom_eV": 0.08}, "HSE06": {"valence_band_top_eV": -0.49, "conduction_band_bottom_eV": 0.19}}, "host_static_permittivity_in_HSE06_principal_values": [12.0, 12.0, 13.5], "r²SCAN": {"moments_and_shares": "within VASP's atomic spheres", "by_charge": {"+2": {"nearest_atoms_Å": {"N": [1.87, 2.23, 2.25], "In": [2.53]}, "largest_move_of_a_host_atom_Å": 0.53, "the_cell's_moment_μB": 0, "highest_filled_orbital": {"eV": -0.17, "percent_on_the_guest": 13}, "lowest_empty_orbital": {"eV": 0.74, "percent_on_the_guest": 42}}, "+1": {"nearest_atoms_Å": {"N": [1.95, 2.1], "In": [2.47, 2.62]}, "largest_move_of_a_host_atom_Å": 0.78, "the_cell's_moment_μB": 1, "moment_on_the_guest_μB": 0.31, "highest_filled_orbital": {"eV": 0.18, "percent_on_the_guest": 44}, "lowest_empty_orbital": {"eV": 0.92, "percent_on_the_guest": 40}}}}, "HSE06": {"moments_and_shares": "Hirshfeld's and Voronoi's, in our DFT code", "by_charge": {"+2": {"nearest_atoms_Å": {"N": [1.84, 2.22, 2.24], "In": [2.52]}, "largest_move_of_a_host_atom_Å": 0.52, "the_cell's_moment_μB": 0, "highest_filled_orbital": {"eV": -0.22, "percent_on_the_guest": 9}, "lowest_empty_orbital": {"eV": 1.58, "percent_on_the_guest": 30}}, "+1": {"nearest_atoms_Å": {"N": [1.93, 2.08], "In": [2.43, 2.6]}, "largest_move_of_a_host_atom_Å": 0.75, "the_cell's_moment_μB": 1, "moment_on_the_guest_μB": 0.34, "highest_filled_orbital": {"eV": 0.05, "percent_on_the_guest": 30}, "lowest_empty_orbital": {"eV": 1.73, "percent_on_the_guest": 27}}}}, "DD-RSH-CAM": {"moments_and_shares": "Hirshfeld's and Voronoi's, in our DFT code", "by_charge": {"+2": {"nearest_atoms_Å": {"N": [1.84, 2.22, 2.24], "In": [2.52]}, "largest_move_of_a_host_atom_Å": 0.51, "the_cell's_moment_μB": 0, "highest_filled_orbital": {"eV": -0.23, "percent_on_the_guest": 9}, "lowest_empty_orbital": {"eV": 1.87, "percent_on_the_guest": 24}}, "+1": {"nearest_atoms_Å": {"N": [1.93, 2.09], "In": [2.46, 2.59]}, "largest_move_of_a_host_atom_Å": 0.76, "the_cell's_moment_μB": 1, "moment_on_the_guest_μB": 0.31, "highest_filled_orbital": {"eV": 0.02, "percent_on_the_guest": 27}, "lowest_empty_orbital": {"eV": 2.09, "percent_on_the_guest": 10}}}}}, "structure": {"host": {"relaxed_in": "r²SCAN", "relaxed_by": "our DFT code", "cell": {"a": 3.547, "c": 5.722}, "sites": [["In", "2b", "1/3", "2/3", 0], ["N", "2b", "1/3", "2/3", 0.3794]], "starting_structure": "a measured one from the Crystallography Open Database"}, "defect_in_r²SCAN": {"supercell_vectors_Å": [[10.642, 0.0, 0.0], [5.321, 9.217, 0.0], [0.0, 0.0, 11.444]], "the_16_nearest_atoms_from_the_guest_by_charge_Å": {"+2": [["N", -0.12, 1.86, -0.12], ["N", -1.63, -1.52, 0.14], ["N", 1.66, -1.51, 0.14], ["In", 2.19, 0.47, 1.17], ["In", -2.19, 0.49, 1.17], ["In", 0.0, 1.68, -2.33], ["In", 0.02, -2.72, 1.0], ["In", -1.75, -1.47, -2.09], ["In", 1.77, -1.47, -2.08], ["N", 1.79, 0.58, -2.76], ["N", -1.78, 0.57, -2.77], ["N", 0.01, -2.53, -2.7], ["N", -1.82, 0.56, 3.22], ["N", 1.83, 0.56, 3.22], ["In", -0.01, 3.75, 0.89], ["N", 3.59, 1.6, 0.15]], "+1": [["N", 1.12, -1.59, -0.09], ["N", -0.66, 1.99, 0.16], ["In", 1.4, 1.53, 1.33], ["In", -0.84, -2.26, 1.02], ["In", 1.16, -1.15, -2.26], ["In", -2.49, 0.91, 0.94], ["N", -2.57, -1.16, 0.21], ["In", -0.62, 1.98, -2.07], ["N", 1.17, 0.96, -2.76], ["In", -2.42, -1.11, -1.97], ["N", -0.69, -2.13, -2.75], ["N", 3.03, 2.09, 0.19], ["N", 1.18, 1.05, 3.34], ["N", -2.42, 0.95, -2.64], ["In", 2.9, -2.19, 0.91], ["N", -0.67, -2.12, 3.14]]}}}, "notes": {"on all the methods": ["Charges from +4 to 0 were calculated, in a supercell of 72 atoms whose images lie 10.6 Å apart. There, at one mean-value k-point, away from Γ, VASP relaxed 155 defect structures with PBEsol, and then, with r²SCAN, the best at each charge that the defect held. A relaxation stops, often at its first step in the second functional, once it is predicted to gain under 4 meV more in the first or 8 meV in the second (16 after its first step), and that gain is counted. One that runs out of steps may have up to 50 meV left. The size correction (after Kumagai and Oba) uses a static permittivity of 12.0 to 13.5 by axis, from our DFT code's perturbation theory with HSE06. That permittivity may not be converged. Of the structures in PBEsol, 120 began from random places, at charges of +4, +3, +2, +1 and 0, and eight of these came to no usable end. An earlier best structure at each such charge was also relaxed further in PBEsol, towards a tolerance of 0.2 meV. Where PBEsol left other forms near the best there, the lowest few were relaxed in r²SCAN too. Last, twelve in PBEsol began from the best structure of a nearby charge. That stage, with its finds carried to nearby charges, lowered the first supercell's own state by 0.11 eV at 0.", "Only its likeliest places and some random ones were calculated, so a lower one may have been missed.", "A guest that takes a host atom's site, and leaves that atom between the others, can count as this defect too, but the search often misses such forms. The values aren't compared with those of the two as separate defects, which may cost less.", "Only the nearest neighbours are listed, so longer bonds may be left out.", "Every value leaves out spin–orbit coupling. It is strong in the 5d shell of Pt, so any level or spin that involves that shell is less sure.", "The host was relaxed with its symmetry kept. On a coarser k-mesh that both codes took, VASP's gap with the supercell's PAW files differs from our DFT code's in HSE06 by −0.010 eV (−1.4%), and in DD-RSH-CAM by +0.002 eV (+0.3%).", "DD-RSH-CAM's share of exact exchange comes from the electronic permittivity in HSE06, since r²SCAN nearly closes the gap, and wasn't made self-consistent. Fitted to the screening in the random-phase approximation on r²SCAN's bands, its inverse range is 1.35 Å⁻¹.", "The search can still miss a lower structure. In 91 settled defects of a random sample, twelve further random starting structures at each charge that they held lowered the least energy at some Fermi level by over 0.1 eV in 11, in r²SCAN's first supercell. The median of those falls was 0.4 eV (17% of the gap), and the largest 1.9 eV. Counting unstable charges too, 27 of 424 states fell by over 0.1 eV. This record's search had one more round than was tested there, and how often that still misses a structure wasn't measured.", "At a charge of 0, the search's last stage replaced its earlier state, for a gain of under 0.5 eV. That earlier state could still be the lower in a larger supercell or a hybrid.", "To scale any error here, 0.1 eV is 15% of this crystal's gap in HSE06. The tests and other runs of ours that the methods' notes cite mostly used earlier builds of the programs."], "on r²SCAN": ["Aligned by the mean electrostatic potential, HSE06's valence-band top lies 0.49 eV below r²SCAN's, and its conduction-band bottom 0.11 eV above r²SCAN's, whose gap is 0.08 eV with the supercell's settings. Unless it is said below, a deep level stays put while those edges move, so its depth changes by that edge's shift.", "With r²SCAN, VASP also relaxed the states that are stable or nearly so in a larger supercell, of 140 atoms whose images lie 13.6 Å apart, and corrected them likewise. That changed their energies by −0.15 eV at +3, −0.17 eV at +2 and −0.07 eV at +1. In that cell they and the perfect crystal were last relaxed with four k-points in place of one, which by itself changed their energies by up to 0.02 eV. The results include those changes, while the structures and the relaxation that follows a capture are the first cell's. Any other charge takes the change of the nearest one that was repeated. Counting from the valence-band top, the first cell alone gave (+2/+1) at 0.27 eV; (+1/0) not settled. A still larger cell might move (+2/+1) and the formation energy by up to as much again, either way.", "The level (+1/0) isn't given: a further electron may well be held like the one before it, but this method can't show how deeply. It isn't known whether the defect can turn negative.", "At a charge of +2, it has 3 N at 1.87 to 2.25 Å. At a charge of +1, with one unpaired electron and 77% of the atoms' spin on one N and one Pt, it has 2 N at 1.95 to 2.10 Å, and one In atom has moved 0.8 Å away from it.", "At a charge of 0 it or the atoms near it can rearrange, but the best such structure that was found misses being stable by 0.32 eV where it comes nearest: it has 2 N at 2.02 to 2.20 Å and 1 In at 2.46 Å, and one In atom has moved 1.1 Å away from it.", "By these energies the crystal can't form from N₂ at 1000 K and 1 bar (−1.03 eV for N), so the growth that needs the least of that gas is taken, whether or not it is the best. From its element at 0 K, whatever else that would form, it costs 1.88 eV less.", "At a charge of +1 the defect can capture a hole from the valence-band top, which frees 0.38 eV. The atoms then move, by 7.9 amu^½ Å in mass-weighted distance. Any error in HSE06's gap passes into these energies. With the atoms held, the captured hole's level lies near its band as the supercell's own run has that, which needn't be at the edge from which these energies count. So it may be mixed with that band's states, which would weaken the forces, and the relaxation energy, the phonons' energy, the Huang–Rhys factor, the barrier and any emission aren't settled. This isn't the light of a transition within Pt's own d or f shells, which wasn't calculated. In our tests of an earlier version of this method in GaN, emission peaks were 0.15 to 0.9 eV too low, or 4 to 26% of its gap.", "Where Pt has a partly filled d or f shell, its levels are less sure, since r²SCAN misplaces such a shell. No sure result came of the search for a distortion that traps an electron at a charge of +2, so a lower state at a charge of +1 may have been missed.", "These further numbers aren't settled. By r²SCAN's own states, at +4, +3, +2, +1 and 0, (+1/0) lies 0.31 eV inside the conduction band. At a charge of +1 the search for a trapped electron found one that is bound by 0.31 eV, but its level reached the gap's other edge, where this method can't follow it. The distortion that traps the electron costs 0.33 eV, so that its light would peak at 0.04 eV.", "These numbers aren't settled, and are only for information. With the Fermi level at the valence-band top, the formation energy came out at 5.34 eV or less at a charge of 0. A bound isn't a run's energy, but that of the next charge with a weakly bound carrier added.", "At a charge of +4 and +3, where it isn't stable, the last carriers may be the band's own, which only so small a cell holds near the defect. The size correction reaches 2.9 eV in the first supercell, so the energy at a charge of +4 and +3 is less sure. The level (+2/+1) lies inside r²SCAN's own valence band, and would leave the gap if it moved with that edge to HSE06's.", "The chemical potentials rest on energies at 0 K in r²SCAN, by our DFT code, of the elements, the host and any competing phases, each relaxed within its symmetry and searched for lower magnetic states in small cells. Those phases were picked from lists of known and predicted crystals by earlier calculations and learned potentials' estimates, so one may have been missed. Unmeasured cells that seem to be only the host with a little of the guest weren't counted.", "The potentials depend on a compound of which our lists have no measured structure. If it isn't really so stable, the defect would usually cost less."], "on HSE06": ["Our DFT code then relaxed the perfect cell and six of the defect's structures in HSE06, on the same lattice. The perfect cell's atoms hardly moved. The valence-band top and the gap of 0.68 eV are HSE06's by our DFT code for the crystal's own cell, whose atoms were relaxed likewise, but on a k-mesh and with its symmetry kept. That hardly changed the gap.", "At each structure's end our DFT code searched for a lower electronic state, with the net spin free. The atoms were held in that search, so it can miss a state that is lower only once they have moved. For the states that count it found none more than 0.03 eV lower.", "With r²SCAN, VASP also relaxed the states that are stable or nearly so in a larger supercell, of 140 atoms whose images lie 13.6 Å apart, and corrected them likewise. That changed their energies by −0.15 eV at +3, −0.17 eV at +2 and −0.07 eV at +1. In that cell they and the perfect crystal were last relaxed with four k-points in place of one, which by itself changed their energies by up to 0.02 eV. HSE06 wasn't run in that cell, and its energies at those charges are given the same changes. A still larger cell might move a level by up to as much again, either way. Any other charge takes the change of the nearest one that was repeated.", "As the Fermi level rises through the gap, the defect's charge goes from +2 to +1, then 0. (+2/+1) lies 0.31 eV above the valence-band top and 0.37 eV below the conduction-band bottom. (+1/0) isn't settled: at a charge of 0, a further electron may well be held like the one before it, but this method can't show by how much. It isn't known whether the defect can turn negative.", "Counting from the valence-band top, the study from r²SCAN's energies, in the same gap, has (+2/+1) at 0.38 eV; (+1/0) not settled.", "At a charge of +2, it has 3 N at 1.84 to 2.24 Å. At a charge of +1, with one unpaired electron and 76% of the atoms' spin on one N and one Pt, it has 2 N at 1.93 to 2.08 Å, and one In atom has moved 0.7 Å away from it.", "At a charge of 0 it can rearrange, but the best such structure that was found misses being stable by 0.25 eV where it comes nearest: it has 2 N at 2.01 to 2.18 Å, and one In atom has moved 1.1 Å away from it.", "The defect's own relaxation in HSE06 gained 0.04 eV at +4, 0.02 eV at +3, 0.02 eV at +2, 0.02 eV at +1 and 0.03 eV at 0.", "At a charge of +2 the defect can capture an electron from the conduction-band bottom, which frees 0.37 eV. The atoms then move, by 15.1 amu^½ Å in mass-weighted distance, and give 0.85 eV to phonons, which is more than that, so it gives off no light. Of that relaxation, 0.10 eV is the correction for the cell's size, mostly for the ions' polarisation beyond it. The motion and its forces are only those within the cell. By the forces that set off that motion, the phonons' mean energy is 54 meV. The two states' parabolas cross 0.07 eV up, which is the classical barrier to capture without light. Any error in HSE06's gap passes into these energies. Stiff modes rule the phonons' mean energy, and far softer ones the atoms' motion, so that Huang–Rhys factor can't be trusted. This isn't the light of a transition within Pt's own d or f shells, which wasn't calculated. This hybrid's light, as it's calculated here, wasn't checked against measurement. This capture's relaxation rests on one k-point in the first supercell, and has no usable check on more. ", "Where Pt has a partly filled d or f shell, its levels are less sure, since its starting structures and spins come from semilocal functionals, and a hybrid too can misplace such a shell. No sure result came of the search for a distortion that traps an electron at a charge of +2, so a lower state at a charge of +1 may have been missed.", "These further numbers aren't settled. By HSE06's own states, at +4, +3, +2, +1 and 0, (+1/0) lies 0.24 eV inside the conduction band.", "The search can miss holes that are trapped on separate anions, and the hybrid was given a further start for them only where its notes say so, on one choice of atoms. So a state with several holes may lie lower than any here, by some tenths of an eV or more, which would move or add levels on the valence band's side."], "on DD-RSH-CAM": ["Our DFT code then relaxed the perfect cell and six of the defect's structures in DD-RSH-CAM, on the same lattice. The perfect cell's atoms hardly moved. The valence-band top and the gap of 0.68 eV are DD-RSH-CAM's by our DFT code for the crystal's own cell, whose atoms were relaxed likewise, but on a k-mesh and with its symmetry kept. That hardly changed the gap. DD-RSH-CAM's share of exact exchange falls from 100% at short range to 14% at long range, which is the inverse of the crystal's electronic permittivity, and is half way between at 0.4 Å.", "At each structure's end our DFT code searched for a lower electronic state, with the net spin free. The atoms were held in that search, so it can miss a state that is lower only once they have moved. For the states that count it found none more than 0.03 eV lower.", "With r²SCAN, VASP also relaxed the states that are stable or nearly so in a larger supercell, of 140 atoms whose images lie 13.6 Å apart, and corrected them likewise. That changed their energies by −0.15 eV at +3, −0.17 eV at +2 and −0.07 eV at +1. In that cell they and the perfect crystal were last relaxed with four k-points in place of one, which by itself changed their energies by up to 0.02 eV. DD-RSH-CAM wasn't run in that cell, and its energies at those charges are given the same changes. A still larger cell might move a level by up to as much again, either way. Any other charge takes the change of the nearest one that was repeated.", "As the Fermi level rises through the gap, the defect's charge goes from +2 to +1, then 0. (+2/+1) lies 0.34 eV above the valence-band top and 0.34 eV below the conduction-band bottom. (+1/0) isn't settled: at a charge of 0, a further electron may well be held like the one before it, but this method can't show by how much. It isn't known whether the defect can turn negative.", "Counting from the valence-band top, the study from r²SCAN's energies, in HSE06's gap of 0.7 eV, has (+2/+1) at 0.38 eV; (+1/0) not settled. That puts (+2/+1) 0.30 eV below HSE06's conduction-band bottom.", "At a charge of +2, it has 3 N at 1.84 to 2.24 Å. At a charge of +1, with one unpaired electron and 78% of the atoms' spin on one N and one Pt, it has 2 N at 1.93 to 2.09 Å, and one In atom has moved 0.8 Å away from it.", "At a charge of +4 it can rearrange, but the best such structure that was found misses being stable by 0.23 eV where it comes nearest: it has 6 N at 2.17 to 2.37 Å and 3 In at 2.58 Å.", "The defect's own relaxation in DD-RSH-CAM gained 0.04 eV at +4, 0.03 eV at +3, 0.03 eV at +2, 0.02 eV at +1 and 0.03 eV at 0.", "At a charge of +2 the defect can capture an electron from the conduction-band bottom, which frees 0.34 eV. The atoms then move, by 7.5 amu^½ Å in mass-weighted distance, and give 0.88 eV to phonons, which is more than that, so it gives off no light. Of that relaxation, 0.11 eV is the correction for the cell's size, mostly for the ions' polarisation beyond it. The motion and its forces are only those within the cell. By the forces that set off that motion, the phonons' mean energy is 53 meV. The two states' parabolas cross 0.08 eV up, which is the classical barrier to capture without light. Any error in DD-RSH-CAM's gap passes into these energies. Stiff modes rule the phonons' mean energy, and far softer ones the atoms' motion, so that Huang–Rhys factor can't be trusted. This isn't the light of a transition within Pt's own d or f shells, which wasn't calculated. This hybrid's light, as it's calculated here, wasn't checked against measurement. This capture's relaxation rests on one k-point in the first supercell, and has no usable check on more. ", "Where Pt has a partly filled d or f shell, its levels are less sure, since its starting structures and spins come from semilocal functionals, and a hybrid too can misplace such a shell. No sure result came of the search for a distortion that traps an electron at a charge of +2, so a lower state at a charge of +1 may have been missed.", "These further numbers aren't settled. By DD-RSH-CAM's own states, at +4, +3, +2, +1 and 0, (+1/0) lies 0.35 eV inside the conduction band.", "The search can miss holes that are trapped on separate anions, and the hybrid was given a further start for them only where its notes say so, on one choice of atoms. So a state with several holes may lie lower than any here, by some tenths of an eV or more, which would move or add levels on the valence band's side."]}, "run_times": ["HSE06 single point, with a search for lower states, in our DFT code, 2 runs (72 to 73 atoms): 283 to 560 s each on 8 vCPUs (AMD EPYC).", "HSE06 relaxation, with a search for lower states, in our DFT code, 8 runs (72 to 73 atoms): 118 to 2,392 s each on 8 vCPUs (AMD EPYC, Intel Xeon).", "HSE06 band edges of the host in our DFT code (4 atoms): 7 s on 16 vCPUs (AMD EPYC).", "HSE06 relaxation of the host's own cell in our DFT code (4 atoms): 11 s on 8 vCPUs (AMD EPYC).", "DD-RSH-CAM single point, with a search for lower states, in our DFT code, 2 runs (72 to 73 atoms): 389 to 2,188 s each on 8 vCPUs (AMD EPYC, Intel Xeon).", "DD-RSH-CAM relaxation, with a search for lower states, in our DFT code, 8 runs (72 to 73 atoms): 257 to 2,825 s each on 8 vCPUs (AMD EPYC, Intel Xeon).", "DD-RSH-CAM band edges of the host in our DFT code, 2 runs (4 atoms): 10 to 19 s each on 16 vCPUs (AMD EPYC, Intel Xeon).", "DD-RSH-CAM relaxation of the host's own cell in our DFT code (4 atoms): 12 s on 8 vCPUs (AMD EPYC).", "HSE06 single point of a reference in our DFT code (1 atoms): 16 s on 8 vCPUs (AMD EPYC).", "r²SCAN single point, with a search for lower states, in our DFT code, 3 runs (72 to 73 atoms): 76 to 199 s each on 8 vCPUs (AMD EPYC, Intel Xeon).", "r²SCAN single point of a reference in our DFT code (1 atoms): 3 s on 8 vCPUs (AMD EPYC)."]}